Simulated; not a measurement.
{"formula": "C16H13CuIN2P", "space_group": "P-1", "property": "band gap", "method": {"name": "HSE06, without phonons or spin–orbit coupling, but for the values that name the coupling", "program": "dft", "known_error": ""}, "notes": ["HSE06's band edges were sought on its k-mesh, at points where the ground state's bands lie at or near their edges, and where its own levels pointed to a narrower gap. So a place that symmetry doesn't fix is usually taken from those bands, and is only rough.", "The change that spin–orbit coupling makes to the gap is from HSE06 made self-consistent with it.", "Coordinates of k are in the reciprocal axes of the conventional cell.", "The remaining notes are on the crystal's structure and ground state.", "r²SCAN binds monovalent Cu in halides too weakly against divalent Cu and the metal, by 0.3 to 0.5 eV for each Cu atom in our tests against measurement. So it makes the real CuCl, CuBr and CuI unstable, and halides with less Cu too stable."], "values": {"band_gap_eV": 3.09, "gap_type": "indirect, but nearly direct", "valence_top_at": "zone-boundary point k = (0.5, −0.5, 0)", "conduction_bottom_at": "zone-boundary point k = (−0.5, 0.5, 0.5)", "least_direct_gap_eV": 3.11, "least_direct_gap_at": "near k = (0.33, −0.5, 0.33)", "band_gap_with_spin_orbit_eV": 3.01, "gap_type_with_spin_orbit": "direct, or nearly so", "least_direct_gap_with_spin_orbit_eV": 3.01}, "structure": {"cell": {"a": 9.046, "b": 9.352, "c": 9.573, "alpha": 89.87, "beta": 91.87, "gamma": 110.76}, "sites": [["N", "2i", 0.0348, 0.2584, 0.0133], ["N", "2i", 0.1797, 0.6018, 0.8289], ["H", "2i", 0.0926, 0.0517, 0.6818], ["H", "2i", 0.115, 0.8336, 0.3148], ["H", "2i", 0.1512, 0.5378, 0.6209], ["H", "2i", 0.2057, 0.1931, 0.1114], ["H", "2i", 0.2573, 0.0629, 0.9002], ["H", "2i", 0.2905, 0.9661, 0.5571], ["H", "2i", 0.3542, 0.5913, 0.3623], ["H", "2i", 0.3933, 0.8633, 0.7608], ["H", "2i", 0.3823, 0.968, 0.0943], ["H", "2i", 0.4137, 0.2385, 0.496], ["H", "2i", 0.4173, 0.5201, 0.6053], ["H", "2i", 0.3956, 0.4019, 0.1865], ["H", "2i", 0.4912, 0.3251, 0.967], ["Cu", "2i", 0.0479, 0.4103, 0.1678], ["C", "2i", 0.0409, 0.8285, 0.2225], ["C", "2i", 0.0758, 0.1076, 0.7756], ["C", "2i", 0.0582, 0.7532, 0.1019], ["C", "2i", 0.1411, 0.1883, 0.013], ["C", "2i", 0.1671, 0.1143, 0.8966], ["C", "2i", 0.2334, 0.5648, 0.7104], ["C", "2i", 0.2766, 0.6384, 0.9437], ["C", "2i", 0.3551, 0.7676, 0.2183], ["C", "2i", 0.3898, 0.041, 0.6197], ["C", "2i", 0.3833, 0.5582, 0.7018], ["C", "2i", 0.4122, 0.7104, 0.3346], ["C", "2i", 0.4323, 0.6428, 0.9401], ["C", "2i", 0.4264, 0.9221, 0.1841], ["C", "2i", 0.4473, 0.9829, 0.7347], ["C", "2i", 0.4597, 0.1941, 0.5853], ["C", "2i", 0.4853, 0.5998, 0.8182], ["P", "2i", 0.1889, 0.6416, 0.1133], ["I", "2i", 0.1038, 0.2881, 0.3963]], "relaxed_in": "r²SCAN+rVV10", "starting_structure": "a measured one from the Crystallography Open Database"}, "ground_state": {"method": "r²SCAN+rVV10", "program": "dft", "energy_above_hull_meV_per_atom": 213, "band_gap_eV": 2.12, "band_gap_with_spin_orbit_eV": 2.09, "magnetic_order": "none"}, "run_times": {"this_property": ["HSE06 single point with band energies, 2 runs (68 atoms): 30 s (8 k-points, bands at 2 k-points) and 58 s (12 k-points, bands at 6 k-points) on 32 vCPUs (Intel Xeon).", "HSE06+SOC single point with band energies (68 atoms, 8 k-points, bands at 2 k-points): 6.7 min on 32 vCPUs (Intel Xeon).", "Together these used 4.4 vCPU-hours."]}}